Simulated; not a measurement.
{"formula": "BaMnFeF7", "space_group": "C2/c", "property": "a calculation that gave no result", "of": {"calculation": "magnetocrystalline anisotropy", "settings": {"functional": "r2SCAN", "self-consistent": false}}, "method": {"name": "magnetocrystalline anisotropy, for the crystal as relaxed in r²SCAN+U (U = 1.7 eV on Mn and 2.5 eV on Fe)", "program": "dft"}, "notes": ["The remaining notes are on the crystal's structure and ground state.", "In our tests on five chlorides and bromides, the gap in r²SCAN with a U was up to 1.5 eV too narrow. We have tested no fluoride, whose gap may be several eV too narrow.", "r²SCAN+U can choose the wrong magnetic order, or give one to a crystal that really has none."], "structure": {"cell": {"a": 13.796, "b": 5.317, "c": 14.74, "beta": 90.86}, "sites": [["Ba", "8f", 0.1905, 0.4537, 0.121], ["Mn", "4a", 0, 0, 0], ["Mn", "4e", 0, 0.9577, 0.25], ["Fe", "8f", 0.1184, 0.5001, 0.3742], ["F", "8f", 0.008, 0.3785, 0.6607], ["F", "8f", 0.0539, 0.0952, 0.1279], ["F", "8f", 0.0803, 0.3288, 0.4837], ["F", "8f", 0.1201, 0.2123, 0.2957], ["F", "8f", 0.1286, 0.1956, 0.9533], ["F", "8f", 0.1682, 0.2887, 0.7767], ["F", "8f", 0.25, 0.0612, 0.5869]], "relaxed_in": "r²SCAN+U (U = 1.7 eV on Mn and 2.5 eV on Fe)", "starting_structure": "a measured one from the Crystallography Open Database"}, "ground_state": {"method": "r²SCAN+U", "program": "dft", "energy_above_hull_meV_per_atom": 0, "magnetic_order": "ferrimagnetic"}, "notes_on_the_results": {"notes": ["The anisotropy is not settled, since the spins' response to spin–orbit coupling comes out unstable. An unstable response may be the method's fault, or the calculated collinear order may be no minimum."]}, "run_times": {"this_calculation": ["r²SCAN single point with force-theorem magnetic anisotropy, stopped by an error, 3 runs (40 atoms, 24 k-points, spin-polarised): 1.9 to 3.7 min each on 16 vCPUs (AMD EPYC), summing to 7.6 min."]}}